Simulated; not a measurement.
{"property": "capture of carriers at a defect's level", "host": "monoclinic HfO₂", "formula": "HfO2", "space_group": "P2_1/c", "defect": "a vacancy of O", "symbol": "v_O", "level": "(+2/+1)", "lies_on": "site 2 of O's 2 kinds (3 Hf at a mean 2.08 Å in the crystal)", "series": ["Capture at the levels of v_O in monoclinic HfO₂", "Capture at the (+2/+1) level of v_O in monoclinic HfO₂, alone and with a neighbouring defect", "Capture at the (+2/+1) level of defects on a site of O in monoclinic HfO₂", "Capture at the (+2/+1) level of a vacancy on an anion's site, in several hosts"], "method": "Every value is calculated by DFT, and not measured, in our plane-wave PAW DFT code. Each is under its method's name: the screened hybrid HSE06; DD-r²SCAN, which is r²SCAN with a share of 1/ε∞ = 0.22 of unscreened exact exchange; the middle-range hybrid HISS; or plain r²SCAN, whose gap is too narrow. The cell has 144 sites, on r²SCAN's lattice, with one mean-value k-point and smooth cutoffs centred on 510 eV (HSE06 and HISS) and 540 eV (DD-r²SCAN and r²SCAN). Each charge's start came from a search of many sites, shapes and spins in r²SCAN and HSE06, on an earlier build. HSE06 relaxed those starts. To find two states that a downhill path joins, one charge's structure is then given the other charge and relaxed. Each method relaxed both states at those spins, and followed each along the line through the minima, with closed shells kept unpolarised. Lower electronic states were searched for at both minima's structures, and not at the other points. The points take a looser SCF tolerance than the default, which moved a test's energy by under 0.2 meV. Where the carrier leaves its orbital on the defect, the difference of the two curves is extended as a straight line. Levels have Kumagai and Oba's correction (Phys. Rev. B 89, 195205), and count from that method's own band edges. The ions beyond the cell are added, as a second vibration that a point charge displaces, to the relaxation energies, Huang–Rhys factors, light, barriers and cross-sections. Cross-sections follow Alkauskas, Yan and Van de Walle (Phys. Rev. B 90, 075202), on each method's anharmonic curves. All take HSE06's electron–phonon coupling with the bands within 26 meV of the edge, uncorrected for the cell's charge, and a point charge's Sommerfeld factor at HSE06's harmonic mean mass. That analysis is by our own code. There is no spin–orbit coupling, dispersion term, vibrational entropy or narrowing of the gap by vibrations.", "lab_check": {"result": "This kind missed most of the marks that were set before it was compared with measurements. Only its levels passed. The figures are HSE06's, mostly for Si, Ge and GaN, and no gate oxide or silicon nitride was checked.", "levels": "Passed in HSE06 and DD-r²SCAN, and missed in the other two. 55 of 57 were found, and missed by 0.13 eV on average (10% of the gap), and by up to 0.67. DD-r²SCAN's missed by 0.13, HISS's by 0.18 and r²SCAN's by 0.28. Differences within a host missed by 0.14 eV, which is 90% of their mean size, though those over 0.2 eV had the right sign in 93% of pairs. The only three in oxides (Ga₂O₃ and ZnO) were all about 0.4 eV too shallow (34 to 71% of their depth). HSE06's gaps of GaN and AlN are 8% too narrow, and the other hybrids' 5 to 16% too wide. Oxides' gaps may be further off.", "relaxation_energies": "Missed. 20 were too large by 0.17 eV on average (53% of the measured mean), as an offset and not a factor, and the other hybrids' were larger still. In GaN about 0.07 eV of that comes from how the measured ones are defined. Changes within a host were good to 28%, and those over 0.1 eV had the right sign in 96% of pairs. Ten phonon energies were 37% too low, largely as they leave out the ions beyond the cell.", "light": "Missed. All 16 energies were too low, by 0.45 eV on average (17%; DD-r²SCAN's missed by 12% and HISS's by 11%) and by up to 1.3 in ZnO, though changes over 0.2 eV within a host all had the right sign. Ten widths in GaN were within 11% on average, but their order was unreliable.", "cross_sections": "Missed badly. 30 of 44 got a value. The 16 that release under three times their relaxation energy were off by a median factor of 10, and by up to 10⁵. The other 14 were off by a median factor of about 6,000, and by up to 10¹⁰ or more, nearly all too low, as were all 7 at attractive centres.", "barriers": "Missed. The cross-sections' own had a value for only 11, which missed by 0.02 eV on average, or as much as their size. Of the 16 classical barriers on the curves, 8 were under 0.1 eV, and the rest were 0.12 to 2.3 eV. So a high barrier or a small cross-section here doesn't show that the real capture is slow."}, "known_error": "A random sample, of 69 levels of 25 defects, was repeated in HSE06 in a cell about twice as large, at one k-point. In gaps over 2 eV the levels moved by 0.3% of the gap on average, the relaxation energies by 1.5% of their mean and the barriers by 5% of theirs. In narrower gaps those were 1.3%, 7% and 27%, the last mostly in a few cases. Cross-sections typically moved under twofold, but at worst by over 10⁵ (in Ge). By the later, fuller set of those repeats, about one in nine distances between the minima, and one in seven Huang–Rhys factors, moved by 10% or more. Searching 26 crossings in all coordinates changed their barriers by about 20% of their mean, and lowered 5 by over 0.1 eV. In a small cell, VASP's HSE06 repeated 172 sums of the two relaxation energies to 0.3% of their mean in the wider gaps, and to 0.5% in the narrower. In one more it ended in another electronic state, and was 55% higher. A barrier that rests on an extended curve is rough. Searching 61 defects again, with three times the random moves, found a lower state at 7 of their 183 stable charges (4%).", "definitions": "Q is the mass-weighted distance along the straight line from the higher charge's minimum (x = 0) to the lower's (x = 1). A charge's relaxation energy is its energy at the other's structure above its own minimum. Its phonon energy is from the cell's curvature along Q about that minimum, and its Huang–Rhys factor counts the phonons in its relaxation. A barrier on the curves is the least classical energy at which the two states meet, with the carrier at its band's edge. Tunnelling or a crossing off the line can make a real activation energy far lower, and a repulsive centre's field adds to it. Marcus's is (released − λ)²/4λ, for the mean relaxation energy λ, where the two are within twofold. A capture is inverted if it releases more than the final charge's relaxation energy. Light's energies are vertical ones, between the level and that band's edge. They're given where they lie in the gap and both charges keep the carrier on the defect, and don't show that it glows. A width is at half height, for a Gaussian. It takes one vibration along the line for all those in the cell, and so is narrower than they would give wherever soft and stiff ones both take part. A cross-section is for direct capture by many phonons alone, into one final structure, and is the coefficient over √(3kT/m), with the density-of-states mass. It leaves out capture through excited or hydrogen-like states, other vibrations, Auger capture and light, so a real one can be far larger. The carrier is taken to be in its band, though many oxides trap holes by themselves. A host's atom between the sites, with an empty site beside it, has sometimes just swung aside by about 1 Å, with its bonds whole. A small v is a vacancy.", "notes_with_values_in_HSE06_unless_they_name_another_method": ["In this host HSE06 traps a hole with no defect, about 0.11 eV from its band's edge. So a defect binds one only by as much as its level is deeper than that."], "band_gap_eV": {"HSE06": 5.72, "DD-r²SCAN": 6.58, "HISS": 6.58, "r²SCAN": 4.59}, "level_above_valence_band_eV": {"HSE06": 3.65, "DD-r²SCAN": 4.06, "HISS": 4.25, "r²SCAN": 2.85}, "distance_between_the_minima_u½Å": {"HSE06": 3.67, "DD-r²SCAN": 3.66, "HISS": 3.67, "r²SCAN": 3.62}, "longest_move_of_an_atom_Å": {"HSE06": 0.22, "DD-r²SCAN": 0.22, "HISS": 0.22, "r²SCAN": 0.21}, "part_of_each_relaxation_energy_from_ions_beyond_the_cell_eV": 0.28, "states": [{"charge": 2, "net_spin_μB": 0, "structure_in_HSE06": "A 3-fold site of O is empty.", "relaxation_energy_eV": {"HSE06": 1.27, "DD-r²SCAN": 1.3, "HISS": 1.35, "r²SCAN": 1.19}, "phonon_energy_meV": {"HSE06": 25, "DD-r²SCAN": 25, "HISS": 26, "r²SCAN": 24}, "Huang_Rhys_factor": {"HSE06": 43.0, "DD-r²SCAN": 44.0, "HISS": 45.0, "r²SCAN": 41.0}}, {"charge": 1, "net_spin_μB": 1, "structure_in_HSE06": "A 3-fold site of O is empty.", "relaxation_energy_eV": {"HSE06": 1.26, "DD-r²SCAN": 1.3, "HISS": 1.35, "r²SCAN": 1.18}, "phonon_energy_meV": {"HSE06": 26, "DD-r²SCAN": 26, "HISS": 27, "r²SCAN": 25}, "Huang_Rhys_factor": {"HSE06": 42.0, "DD-r²SCAN": 42.0, "HISS": 43.0, "r²SCAN": 40.0}}], "electron_capture": {"reaction": "v_O(+2) + e⁻ → v_O(+1)", "centre": "attractive", "energy_released_eV": {"HSE06": 2.07, "DD-r²SCAN": 2.52, "HISS": 2.33, "r²SCAN": 1.74}, "barrier_rests_on_an_extended_curve_in": "DD-r²SCAN and r²SCAN", "barrier_on_the_curves_eV": {"r²SCAN": 0.07}, "Marcus's_barrier_eV": {"HSE06": 0.13, "DD-r²SCAN": 0.29, "HISS": 0.18, "r²SCAN": 0.06}, "emitted_light_eV": {"HSE06": 0.81, "DD-r²SCAN": 1.22, "HISS": 0.98, "r²SCAN": 0.56}, "its_width_at_0_K_eV": {"HSE06": 0.5, "DD-r²SCAN": 0.51, "HISS": 0.52}, "absorbed_light_that_frees_the_carrier_eV": {"HSE06": 3.34, "DD-r²SCAN": 3.83, "HISS": 3.68, "r²SCAN": 2.94}, "doubts_on_the_cross_section": "An attractive centre often captures much faster through its hydrogen-like states.", "direct_multiphonon_cross_section_at_300_K_cm²": {"HSE06": 4.1e-16, "DD-r²SCAN": 5.2e-18, "HISS": 1.1e-16, "r²SCAN": 3.1e-15}, "its_range_among_the_hybrids_in_decades": 1.9, "in_HSE06": {"coupling_eV_per_u½Å": 0.0052, "coupling_taken_at": "v_O(+1)", "Sommerfeld_factor_at_300_K": 21.0, "coefficient_at_300_K_cm³_per_s": 3.9e-09, "cross_section_cm²": {"150 K": 2.7e-16, "450 K": 6.4e-16}, "its_activation_energy_near_300_K_eV": 0.03}}, "hole_capture": {"reaction": "v_O(+1) + h⁺ → v_O(+2)", "centre": "repulsive", "energy_released_eV": {"HSE06": 3.65, "DD-r²SCAN": 4.06, "HISS": 4.25, "r²SCAN": 2.85}, "Marcus's_barrier_eV": {"HSE06": 1.12, "DD-r²SCAN": 1.45, "HISS": 1.55, "r²SCAN": 0.58}, "emitted_light_eV": {"HSE06": 2.38, "DD-r²SCAN": 2.75, "HISS": 2.89, "r²SCAN": 1.65}, "its_width_at_0_K_eV": {"HSE06": 0.51, "DD-r²SCAN": 0.52, "HISS": 0.53, "r²SCAN": 0.5}, "absorbed_light_that_frees_the_carrier_eV": {"HSE06": 4.91, "DD-r²SCAN": 5.36, "HISS": 5.6, "r²SCAN": 4.03}, "direct_multiphonon_cross_section_at_300_K_cm²": {"HSE06": "under 1e-24", "DD-r²SCAN": "under 1e-24", "HISS": "under 1e-24", "r²SCAN": "under 1e-24"}, "in_HSE06": {"coupling_eV_per_u½Å": 0.005, "coupling_taken_at": "v_O(+2)", "Sommerfeld_factor_at_300_K": 0.0014}}, "agreement_between_methods": {"the_level_lies": {"in the gap's upper half": "HSE06, DD-r²SCAN, HISS and r²SCAN"}, "the_lower_barrier_on_the_curves_is": {"the electron's": "HSE06, DD-r²SCAN, HISS and r²SCAN"}, "the_electron's_capture_is": {"inverted": "HSE06, DD-r²SCAN, HISS and r²SCAN"}, "the_hole's_capture_is": {"inverted": "HSE06, DD-r²SCAN, HISS and r²SCAN"}, "range_of_λ_among_the_hybrids_as_percent_of_its_mean": 7}, "atoms_in_HSE06": {"orbital_that_takes_the_carrier": "By Löwdin's projections at x = 0.5 and one k-point, which can make like atoms differ, it has 32% on Hf2 (mostly d), 23% on Hf3 (mostly d) and 20% on Hf1 (mostly d), and 2% on the half of the atoms that is furthest from the defect.", "bonds_and_near_distances_that_change_most_Å_from_+2_to_+1": ["Hf1–Hf2 4.352 → 4.095", "Hf3–Hf1 3.790 → 3.574", "Hf3–Hf2 3.620 → 3.433", "Hf4–O1 2.409 → 2.233", "Hf1–O10 2.026 → 2.115", "Hf5–O2 2.165 → 2.090", "O8–Hf2 2.109 → 2.183", "O7–Hf2 2.018 → 2.086", "Hf3–O9 2.023 → 2.079"], "shortest_distances_between_a_vacancy's_neighbours_Å": ["Hf–Hf 3.62 → 3.43 (3.31 in the perfect crystal)", "Hf–Hf 3.79 → 3.57 (3.41 in the perfect crystal)", "Hf–Hf 4.35 → 4.09 (3.91 in the perfect crystal)"], "columns": "atom | place at x = 0, in Å from the defect's middle | move to x = 1, in Å | moments at x = 0 and 1, in μB | Bader charges likewise", "nearest_atoms": ["O1 | 1.94 0.43 0.79 | 0.20 0.04 0.08 | 0.00 0.04 | -1.43 -1.45", "Hf1 | 1.30 1.69 -0.81 | -0.07 -0.10 0.07 | 0.00 0.21 | 2.74 2.63", "Hf2 | -1.95 -1.18 -0.31 | 0.13 0.06 0.03 | 0.00 0.28 | 2.72 2.50", "Hf3 | 0.77 -0.75 2.05 | -0.02 0.05 -0.08 | 0.00 0.22 | 2.75 2.54", "O2 | -0.96 -1.65 1.48 | -0.01 -0.05 0.08 | 0.00 0.03 | -1.38 -1.39", "O3 | 0.35 0.69 -2.39 | 0.03 0.08 -0.10 | 0.00 0.02 | -1.38 -1.38", "O4 | -0.56 2.48 -0.89 | 0.00 0.05 -0.04 | 0.00 0.02 | -1.37 -1.37", "O5 | -0.52 -2.43 -1.03 | 0.00 -0.06 0.01 | 0.00 0.01 | -1.37 -1.37", "O6 | -0.42 0.83 2.56 | 0.00 0.02 0.02 | 0.00 0.02 | -1.37 -1.38", "O7 | -3.33 -2.24 0.69 | 0.04 0.03 0.00 | 0.00 0.01 | -1.38 -1.39", "O8 | -2.91 -2.16 -1.91 | 0.04 0.03 0.01 | 0.00 0.01 | -1.40 -1.40", "O9 | 1.41 -2.14 3.36 | -0.02 0.02 -0.04 | 0.00 0.01 | -1.39 -1.40", "Hf4 | 2.95 1.97 2.35 | 0.00 -0.02 -0.01 | 0.00 0.01 | 2.77 2.77", "O10 | 2.26 3.07 -1.93 | -0.03 -0.03 0.03 | 0.00 0.01 | -1.39 -1.40", "Hf5 | -2.15 -3.24 2.34 | -0.01 0.01 0.00 | 0.00 0.01 | 2.79 2.78"]}, "curves_in_HSE06": {"columns": "x | Q in u½Å | the cell's energy in eV above its own minimum, of v_O(+2) | of v_O(+1). Brackets mark a point that the curve leaves out, as one charge's electrons are changing their state there or before it, and a dash one that wasn't obtained.", "points": ["-1.61 | -5.90 | 2.604 | –", "-1.19 | -4.34 | 1.403 | –", "-0.78 | -2.85 | 0.602 | (2.459)", "-0.38 | -1.38 | 0.141 | 1.766", "0.00 | 0.00 | 0.000 | 0.977", "0.25 | 0.92 | 0.062 | 0.562", "0.50 | 1.83 | 0.246 | 0.254", "0.75 | 2.75 | 0.553 | 0.065", "1.00 | 3.67 | 0.983 | 0.000", "1.37 | 5.02 | 1.841 | 0.146", "1.75 | 6.40 | 2.987 | 0.607", "2.12 | 7.79 | 4.416 | 1.407", "2.52 | 9.22 | 6.176 | 2.607"]}, "host_crystal": {"primitive_cell_Å": ["5.1136 0.0000 -0.0068", "0.0000 5.1816 0.0000", "-0.8647 0.0000 5.2237"], "supercell_matrix": [[-1, 2, -1], [1, 2, 1], [2, -1, -1]], "nearest_image_Å": 12.4, "means_over_directions_in_r²SCAN": {"optical_permittivity": 4.55, "static_permittivity": 17.6, "mean_longitudinal_optical_phonon_meV": 83}, "masses_of_one_band_and_valley_in_HSE06": {"electron": {"density_of_states": 1.6, "harmonic_mean": 1.3}, "hole": {"density_of_states": 3.1, "harmonic_mean": 2.7}}}, "run_times": ["HSE06 relaxation and search for lower electronic states in our DFT code, 3 runs (143 atoms): 31 to 36 s each on one H200.", "HSE06 in our DFT code: both charges' relaxations, the points of both curves, and the searches for lower electronic states (143 atoms): 187 s on one H200.", "HSE06 relaxation of the perfect supercell, and band edges in the primitive cell, in our DFT code (144 atoms): 19 s on one H200.", "HSE06 electron–phonon couplings with the band edges in our DFT code (143 atoms): 140 s on one H200.", "DD-r²SCAN in our DFT code: both charges' relaxations, the points of both curves, and the searches for lower electronic states (143 atoms): 252 s on one H200.", "DD-r²SCAN relaxation of the perfect supercell, and band edges in the primitive cell, in our DFT code (144 atoms): 17 s on one H200.", "HISS in our DFT code: both charges' relaxations, the points of both curves, and the searches for lower electronic states (143 atoms): 253 s on one H100.", "HISS relaxation of the perfect supercell, and band edges in the primitive cell, in our DFT code (144 atoms): 49 s on one H200.", "r²SCAN in our DFT code: both charges' relaxations, the points of both curves, and the searches for lower electronic states (143 atoms): 596 s on 32 vCPUs (AMD EPYC).", "r²SCAN relaxation of the perfect supercell, and band edges in the primitive cell, in our DFT code (144 atoms): 20 s on 32 vCPUs (AMD EPYC)."]}